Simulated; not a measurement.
{"formula": "Bi3O4Cl", "space_group": "C2/c", "property": "the gap in a hybrid whose exact exchange follows the crystal's screening at every distance", "method": {"name": "a range-separated dielectric-dependent hybrid, starting from the crystal as relaxed in r²SCAN", "program": "dft", "run_in": "DD-RSH-CAM with spin–orbit coupling", "in_general": "DD-RSH-CAM (Chen et al., 2018, Phys. Rev. Materials 2, 073803) has full exact exchange at short range, and at long range a share 1/ε∞, by r²SCAN. Elements beyond Ni bring spin–orbit coupling, except beside some lanthanides. Zero-point motion is omitted. On 37 semiconductors without O or Cu, at measured cells, its mean error was 0.16 eV, and plain HSE06's 0.22. Many oxides' gaps are 0.5 to 1 eV too wide. The DFT code gives the permittivity, the screening and the levels. Our own scripts fit the range, and find the band edges, taking levels between the k-mesh's points from a like hybrid of shorter range."}, "notes": ["The DFT code calculated the crystal as relaxed in r²SCAN, with no atom moved, and made its orbitals self-consistent in the dielectric-dependent hybrid DD-RSH-CAM. Here its share of exact exchange falls from 100% at short range to 20.1% at long range, and the rest is PBE's. The share is half way down when two electrons are 0.38 Å apart."], "values": {"band_gap_by_DD-RSH-CAM_in_eV": 4.1, "excess_of_the_least_direct_gap_over_the_band_gap_by_DD-RSH-CAM_in_eV": 0, "electronic_permittivity_by_r²SCAN": 4.97, "inverse_range_of_the_screening_in_Å⁻¹": 1.27}, "structure": {"cell": {"a": 19.452, "b": 5.692, "c": 5.73, "beta": 105.69}, "sites": [["Bi", "4e", 0, 0.704, 0.25], ["Bi", "8f", 0.1455, 0.2051, 0.4365], ["O", "8f", 0.0648, 0.4312, 0.4829], ["O", "8f", 0.0927, 0.039, 0.1082], ["Cl", "4c", 0.25, 0.25, 0]], "relaxed_in": "r²SCAN", "starting_structure": "a measured one from the Crystallography Open Database"}, "notes_on_the_results": {"notes": ["The share at long range is the inverse of the electronic permittivity, which by perturbation theory in r²SCAN is 4.97, the mean of the principal values 4.87, 4.92 and 5.12.", "The inverse range, μ = 1.27 Å⁻¹, is fitted to the screening, as calculated at 1272 wavevectors in the random-phase approximation on r²SCAN's bands.", "Band gap in DD-RSH-CAM, with spin–orbit coupling: 4.10 eV, direct, at the zone-boundary point k = (1, 0, 0). Without the coupling the band gap is 4.34 eV. The change that the coupling makes was found on a coarser k-mesh. Here k is in the reciprocal axes of the conventional cell."]}, "run_times": {"this_calculation": ["r²SCAN DFPT permittivity and Born charges with their ground state (16 atoms, 36 k-points, further k-points of its own for the field's response): 21 s on 16 vCPUs (AMD EPYC).", "RPA@r²SCAN dielectric matrix at one q-point with its ground state (16 atoms, 4 k-points, 1,274 empty bands, 150 eV screening cutoff): 55 s on 16 vCPUs (AMD EPYC).", "DD-RSH-CAM single point, 2 runs (16 atoms): 27 s (15 k-points) and 32 s (20 k-points) on 16 vCPUs (AMD EPYC).", "DD-RSH-CAM's screened stand-in single point with band energies, 2 runs (16 atoms): 60 s (15 k-points, bands at 6 k-points) and 62 s (20 k-points, bands at 5 k-points) on 16 vCPUs (AMD EPYC).", "DD-RSH-CAM+SOC single point (16 atoms, 15 k-points): 5.2 min on 16 vCPUs (AMD EPYC).", "DD-RSH-CAM's screened stand-in+SOC single point with band energies (16 atoms, 15 k-points, bands at 2 k-points): 8.7 min on 16 vCPUs (Intel Xeon).", "Together these used 4.8 vCPU-hours."]}}